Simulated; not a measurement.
{"formula": "MgNiCoO4", "space_group": "Imma", "property": "a calculation that gave no result", "of": {"calculation": "magnetocrystalline anisotropy", "settings": {"functional": "r2SCAN", "self-consistent": false}}, "method": {"name": "magnetocrystalline anisotropy, for the crystal as relaxed in r²SCAN+U (U = 2.4 eV on Ni and 2.3 eV on Co)", "program": "dft"}, "notes": ["The remaining notes are on the crystal's structure and ground state.", "r²SCAN+U can choose the wrong magnetic order, or give one to a crystal that really has none."], "caution": "The crystal's structure or ground state is in some doubt; see the notes after the results.", "structure": {"cell": {"a": 5.706, "b": 5.692, "c": 8.359}, "sites": [["Mg", "4e", 0, 0.25, 0.6187], ["Ni", "4a", 0, 0, 0], ["Co", "4c", 0.25, 0.25, 0.25], ["O", "8h", 0, 0.0264, 0.2476], ["O", "8i", 0.2221, 0.25, 0.022]], "relaxed_in": "r²SCAN+U (U = 2.4 eV on Ni and 2.3 eV on Co)", "starting_structure": "a calculated one from the Alexandria database"}, "ground_state": {"method": "r²SCAN+U", "program": "dft", "energy_above_hull_meV_per_atom": 28, "magnetic_order": "ferromagnetic"}, "notes_on_the_results": {"notes": ["The anisotropy is not settled, since the spins' response to spin–orbit coupling could not be solved.", "The remaining notes are on the crystal's structure and ground state.", "The crystal comes out as a metal with its U, which suits insulators: a U favours moments, and an order of charges or orbitals that would open a gap can be missed."]}, "run_times": {"this_calculation": ["r²SCAN single point with force-theorem magnetic anisotropy, stopped by an error (14 atoms, 7×7×7 k-mesh, spin-polarised): 43 s on 16 vCPUs (AMD EPYC)."]}}